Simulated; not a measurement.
{"formula": "SrMgAu", "space_group": "Pnma", "property": "surface energy and work function", "of": {"face": "(0 0 1)", "termination": "Sr, with Au at 0.49 Å beneath it as cut"}, "method": {"name": "r²SCAN on a slab", "program": "dft", "known_error": "In our r²SCAN tests, work functions were 0.2 eV too low on average and up to 0.7 (37 faces of 16 crystals), and five elements' mean surface energies within 21% of measurement; compounds' are untested."}, "notes": ["The surface stress is rough: in our test on one face of a metal, it went from 0.8 to 1.9 N/m with the mesh and the thickness.", "The cut breaks 17.1 Sr–Mg (3.51 to 3.53 Å), 11.4 Sr–Au (3.25 Å) and 5.7 Mg–Au (3.06 Å) bonds per nm², for the two new faces together.", "The slab is bare and stoichiometric. A learned potential (PET-OMat) chose its cut and starting positions, from which r²SCAN relaxed it. A reconstruction may have been missed, and no other thickness was tried.", "The values leave out spin–orbit coupling."], "structure": {"cell": {"a": 7.757, "b": 4.536, "c": 8.963}, "sites": [["Sr", "4c", 0.0356, 0.25, 0.177], ["Mg", "4c", 0.1337, 0.25, 0.559], ["Au", "4c", 0.274, 0.25, 0.8781]], "relaxed_in": "r²SCAN", "starting_structure": "a calculated one from the Materials Cloud three-dimensional crystals database, as copied in the data set Massive Atomic Diversity", "slab": {"atoms": 24, "thickness_A": 17.9, "surface_cell": {"a": 4.54, "b": 7.76, "gamma": 90.0}}}, "values": {"surface_energy_J_per_m2": 0.7, "work_function_eV": 2.49, "tensile_surface_stress_averaged_over_directions_N_per_m": 0.5, "outer_atoms_move_out_from_slab_middle_A": {"Sr": 0.1}}, "ground_state": {"method": "r²SCAN", "program": "dft", "energy_above_hull_meV_per_atom": 0, "magnetic_order": "none"}, "run_times": {"this_property": ["The learned potential PET-OMat, first guess at the structure, which DFT may not use (12 atoms): 9 s on 4 vCPUs (Intel Xeon).", "The learned potential PET-OMat, screening and relaxations of candidate slabs, 3 runs (at most 112 atoms): from 31 s (1 face) to 3.0 min (13 faces) on 16 vCPUs (AMD EPYC), summing to 4.2 min.", "r²SCAN relaxation in a fixed cell, 3 runs (24 atoms, cell with vacuum, 4 steps): from 27 s (40 k-points) to 38 s (32 k-points) on 16 vCPUs, summing to 96 s.", "r²SCAN single point, 6 runs: from 14 s (12 atoms, 756 k-points) to 54 s (24 atoms, 84 k-points, cell with vacuum) on 16 vCPUs, summing to 3.1 min.", "Together these used 2.4 vCPU-hours.", "These runs were for 3 cuts of its faces together."]}}